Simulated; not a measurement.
{"formula": "PdAu5Zn6", "space_group": "Cmmm", "property": "relaxed structure and formation energy", "method": {"name": "r²SCAN", "program": "dft", "known_error": "On alloys and other crystals with few anions or none in our tests, it missed measured formation enthalpies by 0.05 eV per atom and volumes by 1.5% on average. Its competing phases and elements may have used any of our builds. Put on one zero, their energies agreed within 0.13 meV per atom in nine of ten, but about one magnetic run in fifty ended in another state."}, "notes": ["A learned potential took the relaxation's first steps, and DFT finished it. No distortion of lower symmetry was looked for, except any that an order of spins or orbitals brings, so the crystal may be unstable against one.", "The values with spin–orbit coupling rest on a further run, with no atom moved. All the others leave it out.", "The hull is built from a list of measured and predicted phases of these elements, in the same method. Most of those were relaxed by a learned potential and then loosely by DFT, which in a few left the potential's cell as it was.", "In our tests the cohesive energies of 22 transition metals missed by 0.4 eV per atom on average, and a compound carries its elements' errors in proportion.", "The states at the Fermi level are averaged over about 0.1 eV.", "A label such as Au1 counts that element's sites, in the structure's order.", "The formation energy is relative to fcc Pd (ferromagnetic in r²SCAN, unlike the real metal; the moments lower that metal by about 10 meV per Pd atom), fcc Au and hcp Zn."], "structure": {"cell": {"a": 4.442, "b": 13.359, "c": 6.201}, "sites": [["Pd", "2a", 0, 0, 0], ["Au", "2d", 0, 0, 0.5], ["Au", "4i", 0, 0.3362, 0], ["Au", "4j", 0, 0.3294, 0.5], ["Zn", "4l", 0, 0.5, 0.2479], ["Zn", "8n", 0, 0.163, 0.244]], "relaxed_in": "r²SCAN", "before_relaxation": {"source": "a calculated one from the Alexandria database", "space_group": "Cmmm", "cell": {"a": 4.447, "b": 13.335, "c": 6.449}, "sites": [["Pd", "2a", 0, 0, 0], ["Au", "2d", 0, 0, 0.5], ["Au", "4i", 0, 0.3348, 0], ["Au", "4j", 0, 0.3296, 0.5], ["Zn", "4l", 0, 0.5, 0.2463], ["Zn", "8n", 0, 0.1627, 0.2447]]}}, "values": {"formation_energy_eV_per_atom": -0.285, "energy_above_hull_meV_per_atom": 7, "cohesive_energy_eV_per_atom": 2.79, "band_gap_eV": 0.0, "states_at_fermi_level_per_eV_per_atom": 0.25, "unenhanced_sommerfeld_coefficient_mJ_per_K2_per_mol_of_atoms": 0.58, "density_g_per_cm3": 13.39, "volume_Å3_per_atom": 15.33, "magnetic_order": "none", "formation_energy_with_spin_orbit_eV_per_atom": -0.292, "band_gap_with_spin_orbit_eV": 0.0, "states_at_fermi_level_with_spin_orbit_per_eV_per_atom": 0.25, "dimensions_of_bonding": 3, "is_polar": false, "nearest_neighbours_Å": {"Pd–Zn": 2.65, "Au–Zn": 2.67}, "neighbours": {"Pd": "8 Zn (4 at 2.65 and 4 at 2.70 Å) and 6 Au (2 at 3.10 and 4 at 3.12 Å)", "Au1": "8 Zn (4 at 2.69 and 4 at 2.72 Å), 2 Pd at 3.10 Å and 4 Au at 3.18 Å", "Au2": "8 Zn (2 at 2.67, 4 at 2.69 and 2 at 2.76 Å), 4 Au (2 at 3.10 and 2 at 3.20 Å) and 2 Pd at 3.12 Å", "Au3": "8 Zn (6 at 2.73 and 2 at 2.76 Å) and 6 Au (2 at 3.07, 2 at 3.10 and 2 at 3.18 Å)", "Zn1": "6 Au (2 at 2.67, 2 at 2.72 and 2 at 2.76 Å), 2 Pd at 2.70 Å and 6 Zn (1 at 3.07, 4 at 3.11 and 1 at 3.13 Å)", "Zn2": "1 Pd at 2.65 Å, 7 Au (3 at 2.69, 3 at 2.73 and 1 at 2.76 Å) and 6 Zn at 3.03 to 3.21 Å"}, "lowest_mixture_of_other_formulas": [{"formula": "AuZn", "space_group": "P2_13", "share_of_atoms": 0.833, "formation_energy_eV_per_atom": -0.232, "structure_is_by_analogy": true}, {"formula": "PdZn", "space_group": "P4/mmm", "share_of_atoms": 0.167, "formation_energy_eV_per_atom": -0.596, "structure_is_from": "the Materials Project"}], "energy_above_that_mixture_meV_per_atom": 7}, "notes_on_the_results": {"notes": ["The AuZn in the mixture lies 10 meV per atom below a measured form, which is in space group Pm-3m (COD 1510322).", "Another structure of this formula, one from Alexandria in space group Immm, lies 1 meV per atom above the crystal, which counts as a tie, and has nearly the same volume.", "No lower state came from starting with parallel spins."]}, "run_times": {"relaxation_and_ground_state": ["The learned potential PET-MAD, first guess at the structure, which DFT may not use (12 atoms): 20 s on 4 vCPUs (AMD EPYC).", "r²SCAN single point, 5 runs (12 atoms): from 8 s (200 k-points, light settings) to 31 s (200 k-points, spin-polarised, light settings) on 4 vCPUs, summing to 83 s.", "r²SCAN relaxation, 2 runs (12 atoms): 13 s (480 k-points, 6 steps) and 15 s (192 k-points, 11 steps) on 16 vCPUs (AMD EPYC).", "r²SCAN single point with band energies (12 atoms, 270 k-points, bands at 214 k-points): 9 s on 16 vCPUs (AMD EPYC).", "r²SCAN single point with density of states (12 atoms, 135 k-points, 1,080-point k-mesh for the density of states): 12 s on 16 vCPUs (Intel Xeon).", "r²SCAN+SOC single point with density of states (12 atoms, 135 k-points, 1,080-point k-mesh for the density of states): 59 s on 16 vCPUs (Intel Xeon).", "Together these used 36 vCPU-minutes."]}}